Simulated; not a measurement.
{"series": "The Ir–Mg system: Hall coefficients", "what_changes": "the structure, and the share of Mg where the formulas differ", "about": "These values are gathered from the members' own records, and the series may have further members that aren't given here. A pair of members is compared in the methods that have both. The methods disagree on it if two put it in opposite orders, each by more than any stated margin, and it's otherwise too close to tell if one is within that margin. Signs are counted likewise. A percentage is null where the mean size is within the margin. Agreement between methods doesn't show that they're right.", "quantities": [{"quantity": "the mean weak-field Hall coefficient at 295 K, for equal mean free paths, in 1e-10 m³/C", "methods_and_checks": ["Plane-wave PAW DFT, on perfect crystals at zero pressure, some of which may really be disordered, or stable only at another pressure or temperature. The main method is r²SCAN. Every method takes the main one's 0 K lattice. The transport is semiclassical, and the scattering isn't calculated: all states are assumed to have equal paths. The mean is a third of the Hall tensor's trace, and is negative for electrons. Our Hall coefficients missed their lab check, which was fixed beforehand for equal paths. In 15 nonmagnetic compounds at room temperature, two of them silicides and none an aluminide, the main method's differed from the measured ones by a median 59%, with one sign wrong, and 5 of 14 elements' signs were wrong too. For equal times the compounds' differed by 57%, with no sign wrong. With the phonons' own scattering they differed by 39%, with no sign wrong, in the 14 that gave a value. Most of the measurements are of films or were read off figures, and three doubtful ones were left out. Other studies of three of our worst misses, which we looked for only afterwards, differ from those used by up to tenfold and lie nearer to ours, so these figures may overstate our errors up to twofold."], "members": [{"member": "MgIr2 (P6_3/mmc)", "note": "In HSE06 the program warned of a possible lower state, with a gap or unpaired spins, though true metals can get that warning too. None was searched for.", "r²SCAN": 2.46, "PBEsol": 2.48, "LAK": 2.45, "HSE06": 2.55, "r²SCAN with spin–orbit coupling": 1.44}, {"member": "Mg3Ir (P6_3/mmc)", "note": "In HSE06 the program warned of a possible lower state, with a gap or unpaired spins, though true metals can get that warning too. None was searched for.", "r²SCAN": 1.11, "PBEsol": 0.939, "LAK": 1.2, "HSE06": 0.806, "r²SCAN with spin–orbit coupling": 1.3}, {"member": "Mg3Ir (P6_3cm)", "note": "In HSE06 the program warned of a possible lower state, with a gap or unpaired spins, though true metals can get that warning too. None was searched for. The mean Hall coefficient's sign depends on the scattering: r²SCAN's for equal paths is the opposite of that for equal times, and so may be wrong. In r²SCAN its bands' parts of the mean Hall coefficient for equal paths nearly cancel, so unequal scattering could change even its sign. In r²SCAN with spin–orbit coupling the run for a better Hall tensor at 295 K gave no value, so it's that of the program's orbits, and may be 10% off or much more. In r²SCAN and LAK the Hall tensor's terms change sharply with energy, which our row of energies may not resolve, so at 295 K it may be 10% off or more.", "r²SCAN": -0.112, "PBEsol": 0.05, "LAK": 0.072, "HSE06": -0.199, "r²SCAN with spin–orbit coupling": 0.306}], "agreement": {"margin": 0.05, "all methods": {"on_each_member's_sign": {"agree": 2, "disagree": 1}, "on_each_pair's_order": {"agree": 3, "disagree": 0}}, "PBEsol against r²SCAN": {"on_each_member's_sign": {"agree": 2, "disagree": 0, "too_close_to_tell": 1}, "on_each_pair's_order": {"agree": 3, "disagree": 0}, "mean_difference": 0.00367, "mean_absolute_difference_as_percent_of_the_mean_size": 9.6, "mean_absolute_difference_in_changes_between_members_as_percent_of_their_mean_size": 12.9}, "LAK against r²SCAN": {"on_each_member's_sign": {"agree": 2, "disagree": 1}, "on_each_pair's_order": {"agree": 3, "disagree": 0}, "mean_difference": 0.088, "mean_absolute_difference_as_percent_of_the_mean_size": 7.7, "mean_absolute_difference_in_changes_between_members_as_percent_of_their_mean_size": 7.5}, "HSE06 against r²SCAN": {"on_each_member's_sign": {"agree": 3, "disagree": 0}, "on_each_pair's_order": {"agree": 3, "disagree": 0}, "mean_difference": -0.1, "mean_absolute_difference_as_percent_of_the_mean_size": 13.1, "mean_absolute_difference_in_changes_between_members_as_percent_of_their_mean_size": 15.3}, "r²SCAN with spin–orbit coupling against r²SCAN": {"on_each_member's_sign": {"agree": 2, "disagree": 1}, "on_each_pair's_order": {"agree": 3, "disagree": 0}, "mean_difference": -0.137, "mean_absolute_difference_as_percent_of_the_mean_size": 44.2, "mean_absolute_difference_in_changes_between_members_as_percent_of_their_mean_size": 55.9}}}, {"quantity": "the mean weak-field Hall coefficient at 295 K, for equal relaxation times, in 1e-10 m³/C", "methods_and_checks": ["Plane-wave PAW DFT, on perfect crystals at zero pressure, some of which may really be disordered, or stable only at another pressure or temperature. The main method is r²SCAN. Every method takes the main one's 0 K lattice. The transport is semiclassical, and the scattering isn't calculated: all states are assumed to have equal times. The mean is a third of the Hall tensor's trace, and is negative for electrons. Our Hall coefficients missed their lab check, which was fixed beforehand for equal paths. In 15 nonmagnetic compounds at room temperature, two of them silicides and none an aluminide, the main method's differed from the measured ones by a median 59%, with one sign wrong, and 5 of 14 elements' signs were wrong too. For equal times the compounds' differed by 57%, with no sign wrong. With the phonons' own scattering they differed by 39%, with no sign wrong, in the 14 that gave a value. Most of the measurements are of films or were read off figures, and three doubtful ones were left out. Other studies of three of our worst misses, which we looked for only afterwards, differ from those used by up to tenfold and lie nearer to ours, so these figures may overstate our errors up to twofold."], "members": [{"member": "MgIr2 (P6_3/mmc)", "note": "In HSE06 the program warned of a possible lower state, with a gap or unpaired spins, though true metals can get that warning too. None was searched for.", "r²SCAN": 2.98, "PBEsol": 3.0, "LAK": 3.05, "HSE06": 2.41, "r²SCAN with spin–orbit coupling": 3.59}, {"member": "Mg3Ir (P6_3/mmc)", "note": "In HSE06 the program warned of a possible lower state, with a gap or unpaired spins, though true metals can get that warning too. None was searched for.", "r²SCAN": 2.83, "PBEsol": 2.74, "LAK": 2.9, "HSE06": 2.4, "r²SCAN with spin–orbit coupling": 3.39}, {"member": "Mg3Ir (P6_3cm)", "note": "In HSE06 the program warned of a possible lower state, with a gap or unpaired spins, though true metals can get that warning too. None was searched for. The mean Hall coefficient's sign depends on the scattering: r²SCAN's for equal paths is the opposite of that for equal times, and so may be wrong. In r²SCAN its bands' parts of the mean Hall coefficient for equal paths nearly cancel, so unequal scattering could change even its sign. In r²SCAN with spin–orbit coupling the run for a better Hall tensor at 295 K gave no value, so it's that of the program's orbits, and may be 10% off or much more. In r²SCAN and LAK the Hall tensor's terms change sharply with energy, which our row of energies may not resolve, so at 295 K it may be 10% off or more.", "r²SCAN": 1.49, "PBEsol": 1.8, "LAK": 1.6, "HSE06": 1.28, "r²SCAN with spin–orbit coupling": 2.01}], "agreement": {"margin": 0.05, "all methods": {"on_each_member's_sign": {"agree": 3, "disagree": 0}, "on_each_pair's_order": {"agree": 2, "disagree": 0, "too_close_to_tell": 1}}, "PBEsol against r²SCAN": {"on_each_member's_sign": {"agree": 3, "disagree": 0}, "on_each_pair's_order": {"agree": 3, "disagree": 0}, "mean_difference": 0.08, "mean_absolute_difference_as_percent_of_the_mean_size": 5.8, "mean_absolute_difference_in_changes_between_members_as_percent_of_their_mean_size": 26.8}, "LAK against r²SCAN": {"on_each_member's_sign": {"agree": 3, "disagree": 0}, "on_each_pair's_order": {"agree": 3, "disagree": 0}, "mean_difference": 0.0833, "mean_absolute_difference_as_percent_of_the_mean_size": 3.4, "mean_absolute_difference_in_changes_between_members_as_percent_of_their_mean_size": 2.7}, "HSE06 against r²SCAN": {"on_each_member's_sign": {"agree": 3, "disagree": 0}, "on_each_pair's_order": {"agree": 2, "disagree": 0, "too_close_to_tell": 1}, "mean_difference": -0.403, "mean_absolute_difference_as_percent_of_the_mean_size": 16.6, "mean_absolute_difference_in_changes_between_members_as_percent_of_their_mean_size": 24.2}, "r²SCAN with spin–orbit coupling against r²SCAN": {"on_each_member's_sign": {"agree": 3, "disagree": 0}, "on_each_pair's_order": {"agree": 3, "disagree": 0}, "mean_difference": 0.563, "mean_absolute_difference_as_percent_of_the_mean_size": 23.2, "mean_absolute_difference_in_changes_between_members_as_percent_of_their_mean_size": 6.0}}}, {"quantity": "the transverse magnetoresistance at 295 K, in 10 T and for a path of 10 nm, in %", "methods_and_checks": ["Plane-wave PAW DFT, on perfect crystals at zero pressure, some of which may really be disordered, or stable only at another pressure or temperature. The main method is r²SCAN. Every method takes the main one's 0 K lattice. The transport is semiclassical, and the scattering isn't calculated: all states are assumed to have equal paths. It's a mean over three axes at right angles, and has no lab check."], "members": [{"member": "MgIr2 (P6_3/mmc)", "note": "In HSE06 the program warned of a possible lower state, with a gap or unpaired spins, though true metals can get that warning too. None was searched for.", "r²SCAN": 2.5, "PBEsol": 2.6, "LAK": 2.6, "HSE06": 2.2, "r²SCAN with spin–orbit coupling": 0.72}, {"member": "Mg3Ir (P6_3/mmc)", "note": "In HSE06 the program warned of a possible lower state, with a gap or unpaired spins, though true metals can get that warning too. None was searched for.", "r²SCAN": 1.2, "PBEsol": 1.1, "LAK": 1.2, "HSE06": 1.2, "r²SCAN with spin–orbit coupling": 1.9}, {"member": "Mg3Ir (P6_3cm)", "note": "In HSE06 the program warned of a possible lower state, with a gap or unpaired spins, though true metals can get that warning too. None was searched for.", "r²SCAN": 8.4, "PBEsol": 8.4, "LAK": 8.5, "HSE06": 8.5, "r²SCAN with spin–orbit coupling": 8.4}], "agreement": {"margin": 0.01, "all methods": {"on_each_member's_sign": {"agree": 3, "disagree": 0}, "on_each_pair's_order": {"agree": 2, "disagree": 1}}, "PBEsol against r²SCAN": {"on_each_member's_sign": {"agree": 3, "disagree": 0}, "on_each_pair's_order": {"agree": 3, "disagree": 0}, "mean_difference": 0.0, "mean_absolute_difference_as_percent_of_the_mean_size": 1.7, "mean_absolute_difference_in_changes_between_members_as_percent_of_their_mean_size": 2.8}, "LAK against r²SCAN": {"on_each_member's_sign": {"agree": 3, "disagree": 0}, "on_each_pair's_order": {"agree": 3, "disagree": 0}, "mean_difference": 0.0667, "mean_absolute_difference_as_percent_of_the_mean_size": 1.7, "mean_absolute_difference_in_changes_between_members_as_percent_of_their_mean_size": 1.4}, "HSE06 against r²SCAN": {"on_each_member's_sign": {"agree": 3, "disagree": 0}, "on_each_pair's_order": {"agree": 3, "disagree": 0}, "mean_difference": -0.0667, "mean_absolute_difference_as_percent_of_the_mean_size": 3.3, "mean_absolute_difference_in_changes_between_members_as_percent_of_their_mean_size": 5.6}, "r²SCAN with spin–orbit coupling against r²SCAN": {"on_each_member's_sign": {"agree": 3, "disagree": 0}, "on_each_pair's_order": {"agree": 2, "disagree": 1}, "mean_difference": -0.36, "mean_absolute_difference_as_percent_of_the_mean_size": 20.5, "mean_absolute_difference_in_changes_between_members_as_percent_of_their_mean_size": 34.4}}}]}